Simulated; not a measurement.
{"formula": "KLaSiS4", "space_group": "P2_1", "property": "electronic permittivity and Born charges", "method": {"name": "HSE06 perturbation theory, with the ions held, on the structure from r²SCAN+rVV10", "program": "dft", "known_error": "In our tests of HSE06 on 19 crystals without moments, the electronic permittivity was typically 2% from the measured one, and at worst 35% too low."}, "notes": ["The indices and the reflectance, at normal incidence, hold well below the gap and above the vibrations, and the polarisability is by Clausius and Mossotti's relation. A single permittivity is a mean over directions, and the single index and the reflectance follow from the mean electronic permittivity. The principal indices are listed lowest first, and the birefringence is their spread.", "Tensors have x along a and y in the plane of a and b, and a Born tensor is that of the atom at its site's listed position, with a row for each direction of the field. An element's sites are numbered in the structure's order.", "The structure's stability wasn't tested in HSE06.", "The remaining notes are on the crystal's structure and ground state.", "The gap in r²SCAN+rVV10 is typically 20 to 30% too narrow, by our tests."], "caution": "Some of these results are doubtful; see the notes after them.", "structure": {"cell": {"a": 6.567, "b": 6.609, "c": 8.597, "beta": 107.56}, "sites": [["K", "2a", 0.2222, 0, 0.4324], ["La", "2a", 0.2679, 0.0113, 0.9477], ["Si", "2a", 0.2886, 0.4918, 0.1903], ["S", "2a", 0.0935, 0.4913, 0.3436], ["S", "2a", 0.108, 0.4686, 0.9383], ["S", "2a", 0.4869, 0.7519, 0.2264], ["S", "2a", 0.4892, 0.7495, 0.7643]], "relaxed_in": "r²SCAN+rVV10", "starting_structure": "a calculated one from the Materials Project"}, "values": {"electronic_permittivity": 4.24, "refractive_index": 2.06, "principal_refractive_indices": [1.918, 2.105, 2.148], "birefringence": 0.229, "reflectance_below_the_gap": 0.12, "electronic_polarisability_Å3_per_formula_unit": 22.0, "electronic_permittivity_tensor": [[4.61, 0, -0.05], [0, 4.43, 0], [-0.05, 0, 3.68]], "born_charges_e": [{"site": "K", "mean": 1.36, "tensor": [[1.16, -0.01, -0.02], [0, 1.2, 0.01], [-0.08, -0.01, 1.7]]}, {"site": "La", "mean": 3.54, "tensor": [[4.47, -0.03, -0.07], [0.03, 3.74, 0.01], [0.15, 0.1, 2.4]]}, {"site": "Si", "mean": 2.29, "tensor": [[2.91, 0.05, -0.02], [0.04, 2.35, 0.21], [-0.39, 0.02, 1.6]]}, {"site": "S1", "mean": -1.76, "tensor": [[-2.45, 0.04, 0.13], [0.05, -1.07, 0.01], [0.31, 0.04, -1.76]]}, {"site": "S2", "mean": -1.87, "tensor": [[-2.26, 0.19, -0.21], [0.19, -1.87, -0.19], [-0.17, -0.11, -1.48]]}, {"site": "S3", "mean": -1.8, "tensor": [[-1.93, -0.06, 0.14], [-0.07, -2.24, 0.22], [0.11, 0.15, -1.21]]}, {"site": "S4", "mean": -1.76, "tensor": [[-1.91, -0.01, 0.04], [-0.02, -2.12, 0.19], [0.06, 0.09, -1.25]]}]}, "ground_state": {"method": "r²SCAN+rVV10", "program": "dft", "energy_above_hull_meV_per_atom": 0, "magnetic_order": "none"}, "notes_on_the_results": {"notes": ["Those differ slightly, which adds to the error of any difference between the runs, and can by itself fail a check.", "The field's k-mesh was a little too coarse. So HSE06's response is corrected by two thirds of the change that r²SCAN shows from that mesh to a converged one, since HSE06's electronic permittivity changed by about that share in our tests. Uncorrected, the mean electronic permittivity is 4.18."]}, "run_times": {"this_property": ["HSE06 single point (14 atoms, 12 k-points): 19 s on 16 vCPUs (Intel Xeon).", "HSE06 DFPT permittivity and Born charges with their ground state (14 atoms, 12 k-points): 9.8 min on 16 vCPUs (Intel Xeon).", "r²SCAN DFPT permittivity and Born charges with their ground state (14 atoms, 12 k-points): 23 s on 16 vCPUs (AMD EPYC).", "r²SCAN DFPT permittivity and Born charges with their ground state (14 atoms, 24 k-points, further k-points of its own for the field's response): 30 s on 16 vCPUs (AMD EPYC).", "Together these used 2.9 vCPU-hours."]}}